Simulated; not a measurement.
{"formula": "AgCuZrS3", "space_group": "Cmcm", "property": "electronic permittivity and Born charges", "method": {"name": "HSE06 perturbation theory, with the ions held, on the structure from r²SCAN", "program": "dft", "known_error": "In our tests of HSE06 on 19 crystals without moments, the electronic permittivity was typically 2% from the measured one, and at worst 35% too low."}, "notes": ["The indices and the reflectance, at normal incidence, hold well below the gap and above the vibrations, and the polarisability is by Clausius and Mossotti's relation. A single permittivity is a mean over directions, and the single index and the reflectance follow from the mean electronic permittivity. The principal indices are listed lowest first, and the birefringence is their spread.", "Tensors have x along a and y in the plane of a and b, and a Born tensor is that of the atom at its site's listed position, with a row for each direction of the field. An element's sites are numbered in the structure's order.", "The structure's stability wasn't tested in HSE06.", "The remaining notes are on the crystal's structure and ground state.", "r²SCAN puts Cu's and Ag's filled d levels too high, so such a compound's gap is typically 0.6 to 1.1 eV too narrow, and can close."], "caution": "Some of these results are doubtful; see the notes after them.", "values": {"electronic_permittivity": 8.93, "refractive_index": 2.99, "principal_refractive_indices": [2.702, 3.083, 3.162], "birefringence": 0.459, "reflectance_below_the_gap": 0.249, "electronic_polarisability_Å3_per_formula_unit": 19.4, "electronic_permittivity_tensor": [[10.0, 0, 0], [0, 7.3, 0], [0, 0, 9.5]], "born_charges_e": [{"site": "Ag", "mean": 1.72, "tensor": [[1.73, 0, 0], [0, 1.9, 0], [0, 0, 1.54]]}, {"site": "Cu", "mean": 0.07, "tensor": [[0.17, 0, 0], [0, 0.48, 0], [0, 0, -0.45]]}, {"site": "Zr", "mean": 6.01, "tensor": [[7.65, 0, 0], [0, 3.14, -0.24], [0, 0.13, 7.22]]}, {"site": "S1", "mean": -2.56, "tensor": [[-1.74, 0, 0], [0, -1.55, 0], [0, 0, -4.38]]}, {"site": "S2", "mean": -2.62, "tensor": [[-3.9, 0, 0], [0, -1.99, 0.27], [0, 0.64, -1.96]]}]}, "structure": {"cell": {"a": 3.667, "b": 12.4, "c": 9.84}, "sites": [["Ag", "4c", 0, 0.2382, 0.25], ["Cu", "4c", 0, 0.5346, 0.25], ["Zr", "4a", 0, 0, 0], ["S", "4c", 0, 0.9161, 0.25], ["S", "8f", 0, 0.3631, 0.5591]], "relaxed_in": "r²SCAN", "starting_structure": "a calculated one from the Open Quantum Materials Database"}, "ground_state": {"method": "r²SCAN", "program": "dft", "energy_above_hull_meV_per_atom": 31, "magnetic_order": "none"}, "notes_on_the_results": {"notes": ["Those differ slightly, which adds to the error of any difference between the runs, and can by itself fail a check.", "The field's first k-mesh was too coarse, so HSE06's response is from a finer one.", "Where the gap without exact exchange is narrow or closed, as it is here, HSE06's electronic permittivity can be far off."]}, "run_times": {"this_property": ["HSE06 single point (12 atoms, 48 k-points): 26 s on 16 vCPUs (Intel Xeon).", "HSE06 DFPT permittivity and Born charges with their ground state (12 atoms, 48 k-points): 17 min on 32 vCPUs (Intel Xeon).", "r²SCAN DFPT permittivity and Born charges with their ground state (12 atoms, 48 k-points): 1.9 min on 16 vCPUs (Intel Xeon).", "r²SCAN DFPT permittivity and Born charges with their ground state (12 atoms, 160 k-points, further k-points of its own for the field's response): 1.8 min on 16 vCPUs (Intel Xeon).", "HSE06 DFPT permittivity and Born charges with their ground state (12 atoms, 192 k-points, further k-points of its own for the field's response): 6.6 min on 32 vCPUs (Intel Xeon).", "Together these used 14 vCPU-hours."]}}